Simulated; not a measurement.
{"material": "amorphous Ge₂₄Se₆₃S₇Te₆", "family": "infrared chalcogenide glasses", "design": {"base": "Se", "second": "Ge", "second_percent": 24, "third": "Te", "third_percent": 6, "fourth": "S", "fourth_percent": 7}, "nominal_atomic_percent": {"Ge": 24.0, "S": 7.0, "Se": 63.0, "Te": 6.0}, "method": "One cell of this glass, which learned potentials quenched from the melt and DFT then relaxed. One cell's values scatter about the glass's. The melts were cooled under a load, which was chosen to bring six trial glasses near their measured densities. So fast a quench leaves more disorder than a real glass has, and the composition may really crystallise or unmix. VASP then calculated the cells in r²SCAN+rVV10 at one k-point, without spin. A cell counts as relaxed if no force is over 0.15 eV/Å. A learned potential proposes how the ions follow a strain or a field, and directions in which it slides are pinned. That can leave one cell's modulus a fifth too high. The moduli are Voigt's averages, an upper bound. Neighbours are counted within 0.4 Å of the sum of their covalent radii but not across four-membered rings, and their means are over the atoms. The mean bond length averages each kind of bond's median. The formation energy is from the elements' crystals and molecules, whose runs had their own cutoff and k-meshes, with no correction. The electrons' responses are plain r²SCAN's. The spectrum is of independent electrons on a finer mesh, with the empty bands raised by HSE06's shift. Tauc's line is fitted where α is 100,000 to 400,000 per cm. The index is at 1550 nm, from that spectrum alone. The index leaves out the defects' absorption, below the Tauc gap or under 0.25 eV in r²SCAN. A nearly gapless cell's index can be a fifth from the others'.", "check_against_measurements": {"summary": "Against measurements on chalcogenide films and glasses, this method's mean error, and its root-mean-square error in a change, were: density 3% low and 4% (32 cases, and 1 with no value); Young's modulus 14% low and 20% (32 cases); index 7% high and 11% (18 cases); dielectric constant κ 4% high and 24% (8 cases, and 2 with no value); Tauc gap 22% low and 29% (27 cases). Over amorphous materials of all sorts, they were 1% high and 2% for 50 bond lengths, and 1% high and 13% for 53 coordination numbers. Between like materials the Tauc gap did no better than predicting no change. There were too few cases to judge dielectric constant κ. No formation energy or thermal conductivity was compared.", "properties": {"density": {"bar": "met", "least_change_taken_as_resolved": "10%"}, "Young's modulus": {"bar": "missed, with an error in a change of 20%, against a bar of 13% and 44% for predicting no change", "least_change_taken_as_resolved": "22%"}, "refractive index": {"bar": "missed, with an error in a change of 11%, against a bar of 3.5% and 22% for predicting no change", "least_change_taken_as_resolved": "13%"}, "mean bond length": {"bar": "missed, with an error in a change of 2.7% among films, against a bar of 2% and 22% for predicting no change", "least_change_taken_as_resolved": "4%"}, "mean coordination number": {"bar": "missed, with an error in a change of 13% (15% among films), against a bar of 10% and 69% for predicting no change", "least_change_taken_as_resolved": "17%"}}, "failed": {"Tauc gap, between like materials": "an error in a change of 29%, against a bar of 9% and 24% for predicting no change"}}, "atoms_in_the_cell": {"Ge": 24, "S": 7, "Se": 63, "Te": 6}, "density_g_per_cm3": 4.086, "youngs_modulus_gpa": 14.688, "mean_coordination": 2.48, "mean_bond_length_angstrom": 2.376, "formation_energy_ev_per_atom": -0.139, "bulk_modulus_gpa": 10.946, "shear_modulus_gpa": 5.754, "failures": [], "structure_from_the_learned_potential": {"cubic_cell_side_angstrom": 14.63, "positions_angstrom": {"Ge": [[10.788, 4.214, 0.478], [1.54, 14.055, 12.881], [7.252, 5.251, 14.312], [6.411, 6.205, 6.745], [7.99, 2.327, 11.933], [11.41, 10.751, 10.341], [6.182, 10.834, 14.551], [2.914, 7.384, 7.836], [4.234, 8.16, 1.314], [8.74, 3.693, 8.694], [3.01, 0.533, 5.205], [9.088, 0.949, 0.657], [13.795, 13.893, 0.142], [13.183, 10.706, 1.731], [5.447, 9.558, 7.284], [13.643, 11.895, 8.622], [13.53, 4.376, 12.66], [2.16, 6.329, 3.27], [6.492, 13.234, 1.653], [0.921, 8.209, 0.268], [13.302, 11.325, 5.082], [0.37, 14.011, 6.347], [13.817, 5.872, 5.155], [1.753, 2.736, 11.35]], "S": [[6.146, 6.854, 13.159], [0.019, 11.326, 3.285], [0.73, 6.899, 8.105], [12.791, 6.355, 13.345], [9.5, 2.897, 1.678], [4.042, 7.487, 3.425], [13.263, 11.762, 14.426]], "Se": [[8.175, 12.011, 0.498], [10.951, 10.803, 2.548], [7.304, 4.53, 5.287], [7.863, 1.494, 8.381], [5.621, 11.95, 7.365], [10.653, 3.567, 7.29], [11.427, 9.949, 4.681], [0.823, 1.533, 5.482], [13.87, 14.625, 12.511], [10.812, 8.48, 9.781], [4.078, 5.614, 6.765], [6.376, 9.088, 1.48], [10.513, 13.934, 1.676], [4.505, 1.378, 6.847], [8.923, 8.351, 11.176], [6.988, 8.382, 5.896], [2.703, 4.173, 4.096], [13.77, 10.782, 10.701], [2.199, 11.866, 12.191], [5.778, 8.433, 9.392], [1.103, 3.793, 13.343], [12.056, 2.829, 13.667], [4.168, 6.509, 14.132], [6.961, 0.891, 1.723], [2.516, 9.802, 0.96], [11.495, 5.681, 7.855], [8.092, 11.79, 4.483], [0.388, 13.825, 8.714], [12.593, 0.368, 1.861], [9.552, 3.79, 10.943], [14.377, 10.357, 6.944], [12.799, 13.582, 5.555], [1.516, 6.002, 1.019], [11.303, 12.284, 8.545], [5.928, 12.357, 3.789], [0.43, 5.006, 7.026], [11.978, 5.55, 2.034], [3.091, 0.89, 11.897], [1.471, 14.108, 0.651], [3.931, 0.993, 3.048], [6.293, 5.288, 1.855], [13.584, 4.537, 10.303], [13.544, 7.788, 11.848], [8.637, 13.378, 6.066], [3.187, 9.416, 6.644], [6.482, 1.467, 10.266], [9.182, 0.526, 12.956], [14.398, 2.362, 9.985], [7.388, 5.658, 8.865], [11.729, 6.865, 5.875], [9.878, 9.316, 13.074], [1.172, 7.98, 12.53], [9.501, 5.925, 14.039], [7.806, 12.36, 8.064], [6.053, 10.053, 12.349], [0.514, 7.65, 4.354], [4.599, 12.548, 0.398], [3.607, 7.868, 10.058], [3.312, 3.893, 10.009], [10.071, 11.481, 12.164], [13.325, 8.483, 1.021], [6.453, 3.155, 13.521], [2.304, 12.899, 5.51]], "Te": [[8.26, 5.878, 3.389], [6.154, 12.389, 11.304], [2.445, 2.375, 8.11], [13.349, 3.918, 3.455], [3.684, 12.252, 10.142], [2.129, 2.537, 2.15]]}}, "structure_relaxed_by_dft": {"cubic_cell_side_angstrom": 14.631, "positions_angstrom": {"Ge": [[10.92, 4.354, 0.707], [1.603, 14.216, 12.974], [7.311, 5.333, 14.468], [6.607, 6.391, 6.774], [8.041, 2.38, 12.175], [11.25, 10.56, 10.158], [6.081, 10.998, 14.54], [3.041, 7.247, 7.848], [4.136, 8.205, 1.21], [8.711, 3.757, 8.868], [3.048, 0.403, 5.141], [9.173, 1.111, 0.964], [13.751, 13.989, 0.143], [13.024, 10.694, 1.507], [5.377, 9.679, 7.342], [13.504, 11.62, 8.377], [13.565, 4.144, 12.566], [2.044, 6.349, 3.143], [6.508, 13.346, 1.732], [0.842, 8.244, 0.063], [13.238, 11.158, 4.88], [0.331, 13.845, 6.203], [13.838, 5.774, 5.259], [2.135, 2.796, 11.295]], "S": [[6.219, 6.868, 13.208], [14.547, 11.205, 3.052], [0.889, 6.644, 8.2], [12.71, 6.16, 12.978], [9.615, 3.071, 1.965], [3.856, 7.625, 3.349], [13.039, 11.932, 14.292]], "Se": [[8.124, 12.099, 0.512], [10.811, 10.693, 2.403], [7.837, 4.905, 5.354], [7.77, 1.587, 8.566], [5.358, 12.09, 7.345], [10.622, 3.434, 7.47], [11.369, 9.767, 4.488], [0.92, 1.466, 5.696], [13.962, 0.284, 12.57], [10.636, 8.258, 9.831], [4.31, 5.616, 6.673], [6.233, 9.227, 1.457], [10.555, 14.039, 1.955], [4.696, 0.955, 6.758], [8.809, 8.229, 11.328], [7.052, 8.626, 6.01], [2.701, 4.212, 3.912], [13.627, 10.578, 10.489], [2.085, 12.021, 12.2], [5.806, 8.568, 9.431], [1.234, 3.972, 13.116], [12.27, 2.848, 14.084], [4.203, 6.502, 14.086], [7.079, 0.96, 2.081], [2.43, 9.847, 0.768], [11.675, 5.457, 7.991], [8.051, 11.958, 4.598], [0.252, 13.533, 8.547], [12.662, 0.395, 1.973], [9.518, 3.886, 11.12], [14.336, 10.129, 6.696], [12.753, 13.425, 5.402], [1.445, 6.055, 0.866], [11.157, 11.961, 8.229], [5.88, 12.353, 3.799], [0.579, 4.838, 6.993], [12.242, 5.703, 2.15], [3.35, 0.998, 12.246], [1.413, 14.048, 0.752], [3.852, 1.09, 2.99], [6.341, 5.52, 1.998], [13.266, 3.661, 10.292], [13.527, 7.658, 11.59], [8.38, 13.644, 6.143], [3.146, 9.331, 6.688], [6.543, 1.429, 10.547], [9.305, 0.673, 13.271], [0.354, 2.079, 9.822], [7.474, 5.804, 8.949], [11.786, 6.759, 6.062], [9.776, 9.432, 13.069], [1.127, 7.948, 12.348], [9.581, 5.959, 14.162], [7.481, 12.652, 8.145], [5.95, 10.158, 12.362], [0.358, 7.588, 4.28], [4.589, 12.794, 0.431], [3.712, 7.761, 10.076], [3.703, 3.919, 9.927], [9.947, 11.487, 11.922], [13.193, 8.527, 0.632], [6.498, 3.205, 13.763], [2.215, 12.775, 5.231]], "Te": [[8.357, 6.304, 3.348], [5.986, 12.45, 11.247], [2.798, 2.308, 8.078], [13.302, 3.849, 3.574], [3.491, 12.33, 10.098], [1.863, 2.421, 2.191]]}}, "run_times": ["melt and quench on a learned NEP in LAMMPS, and an anneal on PET-MAD-S 1.6, 6 runs (100 atoms): 1,304 to 1,513 s each on 4 vCPUs (AMD EPYC).", "r²SCAN+rVV10 relaxation in VASP, 6 runs (100 atoms): 946 to 4,475 s each on 16 vCPUs (AMD EPYC, Intel Xeon).", "r²SCAN response to a field in VASP, 4 runs (100 atoms): 1,341 to 4,858 s each on 16 vCPUs (AMD EPYC, Intel Xeon).", "r²SCAN+rVV10 force constants in VASP, 4 runs (100 atoms): 846 to 1,056 s each on 16 vCPUs (AMD EPYC).", "r²SCAN+rVV10 elastic constants in VASP, 6 runs (100 atoms): 1,111 to 3,135 s each on 16 vCPUs (AMD EPYC).", "HSE06 levels in VASP, 4 runs (100 atoms): 227 to 371 s each on 16 vCPUs (AMD EPYC, Intel Xeon).", "r²SCAN optical spectrum in VASP, 4 runs (100 atoms): 799 to 1,051 s each on 16 vCPUs (AMD EPYC)."]}